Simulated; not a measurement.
{"formula": "BaPd6Ag6", "space_group": "Immm", "property": "relaxed structure and formation energy", "method": {"name": "r²SCAN", "program": "dft", "known_error": "On alloys and other crystals with few anions or none in our tests, it missed measured formation enthalpies by 0.05 eV per atom and volumes by 1.5% on average. Its competing phases and elements may have used any of our builds. Put on one zero, their energies agreed within 0.13 meV per atom in nine of ten, but about one magnetic run in fifty ended in another state."}, "notes": ["A learned potential took the relaxation's first steps, and DFT finished it. No distortion of lower symmetry was looked for, except any that an order of spins or orbitals brings, so the crystal may be unstable against one.", "The hull is built from a list of measured and predicted phases of these elements, in the same method. Most of those were relaxed by a learned potential and then loosely by DFT, which in a few left the potential's cell as it was.", "In our tests the cohesive energies of 22 transition metals missed by 0.4 eV per atom on average, and a compound carries its elements' errors in proportion.", "The states at the Fermi level are averaged over about 0.1 eV.", "A label such as Pd1 counts that element's sites, in the structure's order.", "The formation energy is relative to bcc Ba, fcc Pd (ferromagnetic in r²SCAN, unlike the real metal; the moments lower that metal by about 10 meV per Pd atom) and fcc Ag.", "Our list of phases has no other structure of this formula, so none was compared."], "values": {"formation_energy_eV_per_atom": -0.197, "energy_above_hull_meV_per_atom": 18, "cohesive_energy_eV_per_atom": 3.57, "band_gap_eV": 0.0, "states_at_fermi_level_per_eV_per_atom": 0.35, "unenhanced_sommerfeld_coefficient_mJ_per_K2_per_mol_of_atoms": 0.82, "density_g_per_cm3": 10.0, "volume_Å3_per_atom": 18.18, "magnetic_order": "none", "dimensions_of_bonding": 3, "is_polar": false, "nearest_neighbours_Å": {"Pd–Pd": 2.69, "Ag–Ag": 2.72, "Pd–Ag": 2.72, "Ba–Ag": 3.29}, "neighbours": {"Ba": "8 Ag (2 at 3.29, 2 at 3.33 and 4 at 3.39 Å) and 12 Pd (4 at 3.44 and 8 at 3.58 Å)", "Pd1": "4 Pd at 2.71 Å, 6 Ag (2 at 2.88, 2 at 2.92 and 2 at 2.98 Å) and 2 Ba at 3.44 Å [distorted icosahedron]", "Pd2": "4 Pd (2 at 2.69 and 2 at 2.71 Å), 6 Ag (2 at 2.72, 2 at 2.86 and 2 at 2.88 Å) and 2 Ba at 3.58 Å [icosahedron]", "Ag1": "7 Ag (1 at 2.72, 2 at 2.97 and 4 at 3.32 Å), 6 Pd at 2.88 Å and 1 Ba at 3.33 Å", "Ag2": "6 Pd (4 at 2.72 and 2 at 2.98 Å), 4 Ag at 2.97 Å and 2 Ba at 3.39 Å [distorted icosahedron]", "Ag3": "7 Ag (1 at 2.80, 2 at 2.97 and 4 at 3.32 Å), 6 Pd (4 at 2.86 and 2 at 2.92 Å) and 1 Ba at 3.29 Å"}, "lowest_mixture_of_other_formulas": [{"formula": "Pd4Ag5", "space_group": "C2/m", "share_of_atoms": 0.56, "formation_energy_eV_per_atom": -0.076, "structure_is_from": "Alexandria"}, {"formula": "Ba3Pd7Ag2", "space_group": "R-3m", "share_of_atoms": 0.308, "formation_energy_eV_per_atom": -0.526, "structure_is_from": "Alexandria"}, {"formula": "PdAg3", "space_group": "P4/mmm", "share_of_atoms": 0.132, "formation_energy_eV_per_atom": -0.075, "structure_is_by_analogy": true}], "energy_above_that_mixture_meV_per_atom": 18}, "structure": {"cell": {"a": 5.377, "b": 9.372, "c": 9.382}, "sites": [["Ba", "2a", 0, 0, 0], ["Pd", "4j", 0.5, 0, 0.2292], ["Pd", "8k", 0.25, 0.25, 0.25], ["Ag", "4g", 0, 0.3549, 0], ["Ag", "4h", 0, 0.2791, 0.5], ["Ag", "4i", 0, 0, 0.351]], "relaxed_in": "r²SCAN", "before_relaxation": {"source": "a calculated one from the Alexandria database", "space_group": "Immm", "cell": {"a": 5.42, "b": 9.494, "c": 9.512}, "sites": [["Ba", "2a", 0, 0, 0], ["Pd", "4j", 0.5, 0, 0.2303], ["Pd", "8k", 0.25, 0.25, 0.25], ["Ag", "4g", 0, 0.3548, 0], ["Ag", "4h", 0, 0.2798, 0.5], ["Ag", "4i", 0, 0, 0.3507]]}}, "notes_on_the_results": {"notes": ["The relaxed crystal is itself among the listed phases, one from Alexandria.", "No lower state came from starting with parallel spins."]}, "run_times": {"relaxation_and_ground_state": ["The learned potential PET-MAD, first guess at the structure, which DFT may not use (13 atoms): 13 s on 4 vCPUs (AMD EPYC).", "r²SCAN single point, 2 runs (13 atoms): 22 s (45 k-points, spin-polarised) and 23 s (160 k-points, light settings) on 4 vCPUs (Intel Xeon).", "r²SCAN single point, 3 runs (13 atoms): from 6 s (160 k-points, spin-polarised, light settings) to 7 s (360 k-points) on 16 vCPUs (AMD EPYC), summing to 19 s.", "r²SCAN relaxation, 2 runs (13 atoms, 4 steps): 11 s (360 k-points) and 20 s (160 k-points) on 16 vCPUs.", "r²SCAN single point with band energies (13 atoms, 180 k-points, bands at 145 k-points): 10 s on 16 vCPUs (AMD EPYC).", "Together these used 20 vCPU-minutes."]}}